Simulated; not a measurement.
{"formula": "RbLuNiO3", "space_group": "Cmcm", "property": "Bader charges", "method": {"name": "r²SCAN+U (U = 2.4 eV on Ni), with Bader's analysis of the density", "program": "our DFT code", "known_error": "In our tests on over 100 crystals, our DFT code's and VASP's mean charges of an element differed by 0.01 e in the median, and by about 0.3 e at most, in perchlorates, where our DFT code's match a calculation with all the electrons."}, "notes": ["A Bader charge is not an oxidation state: in a salt it's usually smaller, and in an alloy it also counts how the atoms share the space.", "Our own script averages the atoms' charges, and gives any maximum of the density on a bond between two like atoms of a non-metal or metalloid to those atoms.", "The remaining notes are on the crystal's structure and ground state.", "In our tests on oxides of divalent Mn or Ni, the gap in r²SCAN with a U was mostly too narrow, by up to 1.8 eV.", "r²SCAN+U can choose the wrong magnetic order, or give one to a crystal that really has none."], "structure": {"cell": {"a": 3.415, "b": 12.912, "c": 8.944}, "sites": [["Rb", "4c", 0, 0.2883, 0.25], ["Lu", "4a", 0, 0, 0], ["Ni", "4c", 0, 0.564, 0.25], ["O", "4c", 0, 0.9771, 0.25], ["O", "8f", 0, 0.393, 0.5453]], "relaxed_in": "r²SCAN+U (U = 2.4 eV on Ni)", "starting_structure": "a calculated one from the Open Quantum Materials Database"}, "values": {"mean_charges_e": {"Rb": 0.85, "Lu": 2.15, "Ni": 1.11, "O": -1.37}, "mean_basin_volumes_Å3": {"Rb": 25.9, "Lu": 11.9, "Ni": 11.2, "O": 16.5}}, "ground_state": {"method": "r²SCAN+U", "program": "our DFT code", "energy_above_hull_meV_per_atom": 134, "magnetic_order": "antiferromagnetic"}, "run_times": {"this_property": ["Our DFT code, r²SCAN+U single point with Bader charges (24 atoms, 120 k-points, spin-polarised): 67 s on 16 vCPUs (Intel Xeon)."]}}